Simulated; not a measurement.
{"formula": "AgNb2Te4", "space_group": "Pm", "property": "Bader charges", "method": {"name": "r²SCAN+rVV10, with Bader's analysis of the density", "program": "our DFT code", "known_error": "In our tests on over 100 crystals, our DFT code's and VASP's mean charges of an element differed by 0.01 e in the median, and by about 0.3 e at most, in perchlorates, where our DFT code's match a calculation with all the electrons."}, "notes": ["Sites are numbered by element in the order of the structure's list, and are given only where an element's atoms differ by 0.05 e or more.", "A Bader charge is not an oxidation state: in a salt it's usually smaller, and in an alloy it also counts how the atoms share the space.", "Our own script averages the atoms' charges, and gives any maximum of the density on a bond between two like atoms of a non-metal or metalloid to those atoms.", "Electrons between the atoms, as in an electride, count as an atom's unless the density has a maximum there.", "The values leave out spin–orbit coupling."], "values": {"mean_charges_e": {"Ag": 0.16, "Nb": 1.06, "Te": -0.57}, "charges_of_unlike_sites_e": {"Te1": -0.6, "Te2": -0.52, "Te3": -0.61, "Te4": -0.55}, "mean_basin_volumes_Å3": {"Ag": 23.2, "Nb": 15.8, "Te": 31.6}}, "structure": {"cell": {"a": 6.735, "b": 3.599, "c": 7.822, "beta": 107.11}, "sites": [["Ag", "1a", 0, 0, 0], ["Nb", "1a", 0.2595, 0, 0.4575], ["Nb", "1b", 0.6177, 0.5, 0.4408], ["Te", "1a", 0.4358, 0, 0.1713], ["Te", "1a", 0.9343, 0, 0.643], ["Te", "1b", 0.4554, 0.5, 0.726], ["Te", "1b", 0.9385, 0.5, 0.2591]], "relaxed_in": "r²SCAN+rVV10", "starting_structure": "a calculated one, made by putting other elements into a structure from the Materials Project or the Crystallography Open Database and relaxing it with the learned potential PET-OMat"}, "ground_state": {"method": "r²SCAN+rVV10", "program": "our DFT code", "energy_above_hull_meV_per_atom": 21, "magnetic_order": "none"}, "run_times": {"this_property": ["Our DFT code, r²SCAN+rVV10 single point with Bader charges (7 atoms, 480 k-points): 11 s on 16 vCPUs (AMD EPYC)."]}}